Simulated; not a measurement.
{"step": "Si2H6* → 2 SiH3*", "covered_by": "Cl*, 8 in the cell, or 7.2 a nm²", "face": "Mo(321)", "about": "Part of a network of reactions for the thermal atomic layer deposition of Mo on itself. The slab was cut from the crystal at rev-vdW-DF2's lattice (a = 3.149 Å), and is 8.2 Å thick, with its lowest 45% of atoms held. It has narrow (110) terraces, between close-packed steps. In rev-vdW-DF2's tests of this slab with Cl, CO and an adatom, a finer k-mesh than the energies' moved an energy of adsorption by up to 0.02 eV (0.9%), a wider cell (where the site was the same) by 0.010 eV (0.5%), and more held layers by 0.007 eV (0.4%), where the percentages are of those energies' mean size.", "method": "Plane-wave PAW DFT in our DFT code. rev-vdW-DF2 made the structures and vibrations, from starts that learned potentials proposed, and r²SCAN+rVV10, optB88-vdW and RPBE are single points on those structures. optB88-vdW is close kin to rev-vdW-DF2, so their agreement shows little. RPBE has no dispersion, so it binds large fragments too weakly, to the slab and to each other. A star marks what is adsorbed. Energies are electronic, with no zero-point energy unless they say so. PET-MAD ran with D3 dispersion. The slab is Mo66, with its lowest 30 atoms held, in a cell of 1.11 nm² by 25 Å, with a dipole correction. Its k-mesh is 2×2 shifted for structures and 3×3 for energies, which are extrapolated from a Gaussian smearing of 0.2 eV. Each energy had a search for lower electronic states. rev-vdW-DF2's also tested for a magnet, and the other methods have spin only where it found one. In a bond or a structure the slab's atoms are marked (s) and the layer's (l), and z is from the slab's highest atom under the layer alone. Atoms count as bonded within 1.22 times the sum of their covalent radii plus 0.1 Å, and hollows of different stacking aren't told apart. Wavenumbers are with the slab held still, so by the reduced mass the stretch of a bond to one of its atoms is too low, by up to about half where that atom is much the lighter. The layer is held still too, so the stretch of a heavy atom's bond to one of its light atoms can be several times too low. The layer's copies are spectators, and whatever the equation names is added to them. Every structure has that same count, which stay whole on the slab but are arranged anew, and its energy is taken against the layer alone, as its own search arranged it, which needn't be the lowest way. What is added can squeeze the spectators into the rest of a small cell, which can cost more than on a wide face at this coverage. Only a metal atom that is added, bare or in a complex, may bond to spectators, and not if one of its ligands is their like. Any other bond to one counts as another species, and so as another step. Whether such a layer would form, or last at a process's temperature, isn't tested here. Each reactant and product is at its lowest found, in a cell of its own with the whole layer. But Si2H6* was sought by landing the free molecule, so a lower form may lie behind a barrier. A path may pass through such a form, and the values still count from the given one.", "the_layer_alone_in_rev-vdW-DF2": {"copies_by_their_bonds": {"Cl to 2 Mo": 5, "Cl to 3 Mo": 3}}, "search": "The learned potential PET-MAD began 36 scans and 80 guesses with the bonds half made, and refined the lowest. DFT tried 1 of its lowest paths, and a lower one may exist. Moves between sites, of the spectators too, are taken to be faster than the step.", "known_errors": ["Against 15 barriers of small molecules on Ru, Rh, Ir and NiAl, derived from measurements (three are those of functionals that match molecular beams, one of them RPBE), the mean absolute error was 0.41 eV (46% of the mean size) in rev-vdW-DF2, 0.50 (55%) in r²SCAN+rVV10, 0.35 (39%) in optB88-vdW and 0.16 (18%) in RPBE. On average rev-vdW-DF2 put the 7 from the gas 0.56 eV (77%) too low, the 5 splittings on the surface 0.29 eV (31%) too low and the 3 recombinations 0.28 eV (22%) too high. In rev-vdW-DF2, 29 differences between them of over 0.2 eV (0.87 on average) were 58% off, and 86% had the right sign. So rev-vdW-DF2 missed our pass mark (0.2 eV and 25%, with differences under 50% off and 85% right in sign). RPBE met it. Trends between faces are barely tested. No measured case had a halogen, a precursor or a large ligand, or was on Mo or a silicide.", "That check is of clean faces. Among spectators only two values were checked, water's binding among O on Ru and CO's barrier to burning among O on Rh (with 0.44 of a layer, against the measured 0.5), and the mean absolute error was 0.18 eV (20% of the mean size) in rev-vdW-DF2, 0.33 (37%) in r²SCAN+rVV10, 0.18 (21%) in optB88-vdW and 0.27 (30%) in RPBE. These are too few for a pass.", "A lower arrangement may exist. A fragment that is no step's reactant has seldom had such a start.", "Of 161 random states and tops on covered faces, a search twice as long from another seed found one lower by over 0.1 eV for 29 (18%), by 1.12 eV at most, and only a higher one for 25. It found one for 1 of the 2 that had none.", "In 14 random cases with no spin in the narrower cells, VASP's r²SCAN+rVV10 gave the saddles' heights over their two ends within 0.008 eV of this program's on average (1.0% of their mean size), and 0.04 eV at worst."], "outcome": "On the lowest proposed path DFT couldn't converge this step's saddle, so the barrier is only an estimate, which may be too high or too low. The top is no stationary point: DFT relaxed it with its reacting coordinates held where PET-MAD's path was highest, and with springs on any other bond within the adsorbate that was about to part. ", "reaction_energy_eV": {"covered": {"rev-vdW-DF2": -2.73, "r²SCAN+rVV10": -3.03, "optB88-vdW": -2.59, "RPBE": -2.76, "range": "0.44 eV, 16% of their mean size (0.44 eV without RPBE)", "signs": "agree"}, "clean": {"rev-vdW-DF2": -2.23, "r²SCAN+rVV10": -2.43, "optB88-vdW": -2.09, "RPBE": -2.03}}, "entrance": "PET-MAD pressed the molecule through the layer onto the slab and lifted it off in several ways, and DFT relaxed only the highest point of the lowest one or two, with the height of its centre held and springs that keep its bonds from stretching far, which can raise it. A point whose layer then moved by over 0.8 Å is passed over, so the easiest way in may be lower. It lay 4.5 Å from the slab, and at -0.24 eV against the free molecule in rev-vdW-DF2. So no clear barrier over the gas was seen, but the potential may hide one further in.", "in_rev-vdW-DF2": {"apart": {"Si2H6*": "Si to 1 Mo; H to 1 Mo (×3); Si to 4 Mo", "SiH3*": "Si to 4 Mo; H to 1 Mo (×2)"}, "at_the_top": {"bonds_to_the_slab_Å": {"Si1–Mo(s)": [2.49], "H4–Mo(s)": [1.86, 2.07], "Si5–Mo(s)": [2.44, 2.58, 2.83, 2.92], "H6–Mo(s)": [1.81], "H8–Mo(s)": [1.85]}, "own_bonds_Å": {"Si1–H2": 1.5, "Si1–H3": 1.49, "Si1–H4": 1.7, "Si1–Si5": 2.79, "Si5–H6": 1.76, "Si5–H7": 1.5, "Si5–H8": 1.71}, "bader_charge_e": -0.51, "bader_charges_e": {"Si1": 1.64, "H2": -0.63, "H3": -0.63, "H4": -0.52, "Si5": 1.19, "H6": -0.45, "H7": -0.6, "H8": -0.51}, "work_function_eV": {"the_layer_alone": 5.08, "with_it": 4.69}, "wavenumbers_cm-1": "50 104 136 212 266 325 351 461 477 497 577 627 684 749 911 925 1081 1135 1417 1450 1577 2118 2123 2148", "to_the_nearest_spectators_Å": ["H4–Cl(l) 2.86", "H3–Cl(l) 2.99", "Si5–Cl(l) 3.22"], "structure_Å": "Si1 0.00 0.00 2.31; H2 0.69 0.50 3.55; H3 -1.43 -0.25 2.65; H4 0.38 1.36 1.36; Si5 1.06 -2.36 1.26; H6 -0.59 -2.55 0.68; H7 0.78 -2.98 2.59; H8 2.71 -2.12 1.60; Mo(s) 0.93 0.19 0.02; Mo(s) -0.86 2.10 -0.12; Mo(s) 0.07 -2.17 -0.97; Mo(s) 2.08 -4.02 -0.91; Mo(s) 3.09 -1.63 -0.14; Cl(l) 2.15 3.49 0.67; Cl(l) -3.69 -0.30 0.70; Cl(l) 3.09 -4.86 1.28"}}, "notes": ["In RPBE the reactant lies above the free molecule at this structure, so barriers and rates from that state mean little there."], "doubts": ["Some of these results are doubtful; see the notes after them."], "notes_on_the_results": {"doubts": ["In rev-vdW-DF2 1 of 6 starts of Si2H6* didn't stay as they were. The lowest of those became SiH3SiH2* + H*, 0.35 eV below the given state, which may be short-lived.", "On PET-MAD 29 of 56 starts of Si2H6* broke up, so it may split where it reaches the slab, as most of those starts put it in a ready hole in the layer. Its state is only the lowest that stayed whole.", "In rev-vdW-DF2 2 of 3 starts of Si2H6* on the clean face didn't stay as they were. The lowest of those became 2 SiH* + 4 H*, 3.87 eV below the given state, which may be short-lived.", "On PET-MAD 40 of 40 starts of Si2H6* on the clean face broke up, so it may split as it lands. Its state is only the lowest that stayed whole."]}, "run_times": ["a search for a fragment's layers with the learned potential PET-MAD (84 atoms): 1,745 s on 16 vCPUs (AMD EPYC).", "anneals by molecular dynamics, and relaxations with a learned potential, and not DFT (74 atoms): 164 s on one shared H100.", "relaxations with a learned potential, and not DFT (74 atoms): 1 s on one shared H100.", "rev-vdW-DF2 relaxation of a slab in our DFT code, 5 runs (74 atoms): 88 to 318 s each on 16 vCPUs (AMD EPYC, Intel Xeon).", "rev-vdW-DF2 single point on a slab in our DFT code, with a search for lower electronic states, 3 runs (74 to 82 atoms): 23 to 435 s each on 16 vCPUs (AMD EPYC).", "a search for a fragment's poses with the learned potential PET-MAD (74 atoms): 221 s on 16 vCPUs (AMD EPYC).", "a search for a fragment's poses among spectators with the learned potential PET-MAD (82 atoms): 1,344 s on 16 vCPUs (Intel Xeon).", "a search for a step's saddles with the learned potential PET-MAD (82 atoms): 3,234 s on 16 vCPUs (Intel Xeon).", "rev-vdW-DF2 search for a saddle and its ends in our DFT code, with the learned potential PET-MAD choosing the steps (82 atoms): 4,841 s on 16 vCPUs (Intel Xeon).", "r²SCAN+rVV10 single point on a slab in our DFT code, with a search for lower electronic states, 2 runs (74 to 82 atoms): 201 to 208 s each on 16 vCPUs (AMD EPYC, Intel Xeon).", "optB88-vdW single point on a slab in our DFT code, with a search for lower electronic states, 2 runs (74 to 82 atoms): 78 to 89 s each on 16 vCPUs (AMD EPYC).", "RPBE single point on a slab in our DFT code, with a search for lower electronic states, 2 runs (74 to 82 atoms): 57 to 65 s each on 16 vCPUs (AMD EPYC).", "rev-vdW-DF2 force constants of an adsorbate by finite differences in our DFT code, 2 runs (82 atoms): 266 to 940 s each on 16 vCPUs (AMD EPYC, Intel Xeon)."]}